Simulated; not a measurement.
{"formula": "CePt", "space_group": "Cmcm", "property": "surface energy and work function", "of": {"face": "(0 0 1)", "termination": "CePt, with CePt at 2.21 Å beneath it as cut"}, "method": {"name": "r²SCAN on a slab", "program": "dft", "known_error": "In our r²SCAN tests on four faces of Fe and Ni, work functions were 0.25 to 1.0 eV too low, and Fe's mean surface energy matched measurement; other magnets' are untested."}, "notes": ["The slab was started in the crystal's magnetic order, and no other was tried at the face.", "Its f electrons can settle in other orbitals than the crystal's, which isn't checked directly. In our tests that moved a metal's surface energy by about 0.1 J/m², and made an oxide's far too high.", "The surface stress is rough: in our test on one face of a metal, it went from 0.8 to 1.9 N/m with the mesh and the thickness.", "The moments are sizes, for each element's outermost atoms, however deep those lie. Each is within a sphere whose radius is about 0.4 of its atom's shortest bond, so a change in that bond at the face changes the value by that alone.", "The slab is bare and stoichiometric. A learned potential (PET-OMat) chose its cut and starting positions, from which r²SCAN relaxed it. A reconstruction may have been missed, and no other thickness was tried.", "The values leave out spin–orbit coupling.", "The remaining notes are on the crystal's structure and ground state.", "r²SCAN leaves the 4f electron of trivalent Ce at the Fermi level, which can make an insulator a metal. A partly filled 4f shell has several states in r²SCAN, and a calculation can end in one that is up to 0.1 eV per atom above the lowest.", "r²SCAN can give a metal moments that are too large, or that the real one lacks, and can choose the wrong order."], "caution": "Some of these results are doubtful; see the notes after them.", "values": {"surface_energy_J_per_m2": 1.18, "work_function_eV": 3.04, "tensile_surface_stress_averaged_over_directions_N_per_m": 1.3, "outer_atoms_move_out_from_slab_middle_A": {"Ce": -0.06, "Pt": -0.18}, "moment_within_spheres_of_topmost_atoms_μB": {"Ce": 1.07}, "their_moment_within_spheres_in_the_crystal_μB": {"Ce": 0.94}}, "structure": {"cell": {"a": 3.899, "b": 11.183, "c": 4.423}, "sites": [["Ce", "4c", 0, 0.1367, 0.25], ["Pt", "4c", 0, 0.4077, 0.25]], "relaxed_in": "r²SCAN", "starting_structure": "a measured one from the Crystallography Open Database", "slab": {"atoms": 12, "thickness_A": 13.3, "surface_cell": {"a": 3.9, "b": 5.92, "gamma": 109.2}}}, "ground_state": {"method": "r²SCAN", "program": "dft", "energy_above_hull_meV_per_atom": 0, "magnetic_order": "ferromagnetic", "kind_of_order_is_decided_in_this_method": false}, "notes_on_the_results": {"notes": ["Those differ slightly, which adds to the error of any difference between the runs, and can by itself fail a check.", "The cut breaks 18.3 Ce–Pt (2.99 Å), 13.8 Ce–Ce (3.77 to 3.89 Å) and 4.6 Pt–Pt (3.03 Å) bonds per nm², for the two new faces together.", "Another cut of this face, which the learned potential puts about as low or lower, wasn't calculated to the end or failed a check.", "The remaining notes are on the crystal's structure and ground state.", "Learned potentials relaxed some other structures of this formula and put them higher, and DFT didn't calculate them, so one may still be lower.", "The magnetic order is undecided, since the lowest states are too close to rank with confidence.", "Spin–orbit coupling takes the ground state's density of states at the Fermi level from 1.84 to 2.60 per eV per atom. So large a change may come from a sharp peak, and is then unreliable."]}, "run_times": {"this_property": ["The learned potential PET-OMat, first guess at the structure, which DFT may not use (4 atoms): 7 s on 4 vCPUs (AMD EPYC).", "The learned potential PET-OMat, screening and relaxations of candidate slabs, 3 runs (at most 96 atoms): from 19 s (1 face) to 92 s (13 faces) on 16 vCPUs (AMD EPYC), summing to 2.2 min.", "r²SCAN relaxation in a fixed cell, 4 runs (12 atoms, spin-polarised, cell with vacuum): from 5.5 min (100 k-points, 5 steps) to 54 min (63 k-points, 8 steps) on 16 vCPUs, summing to 79 min.", "r²SCAN relaxation in a fixed cell (24 atoms, 35 k-points, spin-polarised, cell with vacuum, 6 steps): 3.4 h on 32 vCPUs (Intel Xeon).", "r²SCAN single point, 4 runs (12 atoms, spin-polarised, cell with vacuum): from 6.8 min (182 k-points) to 41 min (196 k-points) on 16 vCPUs (Intel Xeon), summing to 94 min.", "r²SCAN single point (24 atoms, 70 k-points, spin-polarised, cell with vacuum): 4.0 h on 32 vCPUs (Intel Xeon).", "r²SCAN single point, 4 runs (spin-polarised): from 33 s (4 atoms, 2,340 k-points) to 64 s (8 atoms, 1,050 k-points) on 16 vCPUs (Intel Xeon), summing to 2.9 min.", "r²SCAN relaxation in a fixed cell, with its SCF unconverged, 2 runs (spin-polarised, cell with vacuum): 6.2 min (12 atoms, 63 k-points) and 41 min (24 atoms, 35 k-points) on 16 vCPUs (Intel Xeon).", "r²SCAN single point, with its SCF unconverged (24 atoms, 70 k-points, spin-polarised, cell with vacuum): 67 min on 16 vCPUs (Intel Xeon).", "Together these used 314 vCPU-hours.", "These runs were for 5 cuts of its faces together."]}}